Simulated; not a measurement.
{"material": "amorphous Al₃₈Ca₃₄Si₂₈ oxide", "family": "silicate glasses and oxynitrides", "design": {"base": "Al", "second": "Si", "second_percent": 28, "third": "Ca", "third_percent": 34, "fourth": null, "fourth_percent": 0, "nitrogen": 0}, "nominal_atomic_percent": {"Al": 15.38, "Ca": 13.77, "O": 59.51, "Si": 11.34}, "method": "One cell of this glass, which learned potentials quenched from the melt and DFT then relaxed. One cell's values scatter about the glass's. Springs kept the hot anions from pairing. So fast a quench leaves more disorder than a real glass has, and the composition may really crystallise or unmix. VASP then calculated the cells in r²SCAN+rVV10 at one k-point, without spin. A cell counts as relaxed if no force is over 0.15 eV/Å. A learned potential proposes how the ions follow a strain or a field, and directions in which it slides are pinned. That can leave one cell's modulus a fifth too high. The moduli are Voigt's averages, an upper bound. Neighbours are counted within 1.32 times the cation's usual distance to its three nearest anions, and their means are over the cations. The mean bond length averages each kind of bond's median. The formation energy is from the elements' crystals and molecules, whose runs had their own cutoff and k-meshes, with no correction. The electrons' responses are plain r²SCAN's. The spectrum is of independent electrons on a finer mesh, with the empty bands raised by HSE06's shift. Tauc's line is fitted where α is 30,000 to 200,000 per cm, and no gap is given where it ends well below the cells' lowest transitions. The index is at 633 nm, from ε∞ in a finite field, with that spectrum's dispersion.", "check_against_measurements": {"summary": "Against measurements on dense films and bulk glasses of oxides and oxynitrides, this method's mean error, and its root-mean-square error in a change, were: density 1% low and 5% (45 cases); Young's modulus 18% low and 21% (29 cases); index 1% high and 3% (34 cases); dielectric constant κ 3% low and 37% (76 cases); Tauc gap 13% low and 23% (31 cases, and 1 with no value). Over amorphous materials of all sorts, they were 1% high and 2% for 50 bond lengths, and 1% high and 13% for 53 coordination numbers. No formation energy or thermal conductivity was compared.", "properties": {"density": {"bar": "met", "least_change_taken_as_resolved": "12%"}, "Young's modulus": {"bar": "missed, with an error in a change of 21% (23% among films), against a bar of 11% and 64% for predicting no change", "least_change_taken_as_resolved": "26%"}, "refractive index": {"bar": "missed, with an error in a change of 4.1% among films, against a bar of 3.5% and 19% for predicting no change", "least_change_taken_as_resolved": "7%"}, "dielectric constant κ": {"bar": "missed, with an error in a change of 37% (45% among films), against a bar of 15% and 90% for predicting no change", "least_change_taken_as_resolved": "45%"}, "Tauc gap": {"bar": "missed, with an error in a change of 23%, against a bar of 9% and 39% for predicting no change", "least_change_taken_as_resolved": "26%"}, "mean bond length": {"bar": "missed, with an error in a change of 2.7% among films, against a bar of 2% and 22% for predicting no change", "least_change_taken_as_resolved": "4%"}, "mean coordination number": {"bar": "missed, with an error in a change of 13% (15% among films), against a bar of 10% and 69% for predicting no change", "least_change_taken_as_resolved": "17%"}}}, "atoms_in_the_cell": {"Al": 16, "Ca": 14, "O": 62, "Si": 12}, "density_g_per_cm3": 2.822, "youngs_modulus_gpa": 79.124, "mean_coordination": 4.881, "mean_bond_length_angstrom": 2.028, "formation_energy_ev_per_atom": -3.237, "bulk_modulus_gpa": 69.018, "shear_modulus_gpa": 30.225, "failures": [], "structure_from_the_learned_potential": {"cubic_cell_side_angstrom": 11.138, "positions_angstrom": {"Al": [[2.013, 5.908, 9.154], [2.923, 8.51, 3.922], [2.065, 8.308, 11.04], [7.484, 10.782, 10.316], [0.716, 7.436, 2.193], [8.129, 9.925, 2.075], [5.012, 1.875, 10.804], [9.063, 1.545, 8.469], [2.792, 7.782, 6.912], [8.71, 6.891, 2.524], [2.99, 0.512, 4.577], [9.132, 10.789, 5.845], [6.575, 1.277, 1.689], [6.441, 2.927, 8.103], [7.643, 4.378, 4.714], [8.992, 7.165, 8.768]], "Ca": [[6.629, 4.464, 1.776], [0.749, 1.392, 6.842], [5.112, 5.547, 10.114], [11.045, 10.27, 3.218], [10.524, 9.685, 10.474], [3.667, 3.888, 7.757], [8.23, 7.602, 5.358], [10.9, 5.402, 0.017], [4.419, 5.846, 4.465], [4.762, 9.006, 9.788], [10.377, 4.56, 6.689], [5.708, 10.588, 4.495], [2.766, 3.577, 0.907], [10.362, 1.735, 0.447]], "O": [[3.656, 7.499, 0.139], [0.782, 8.755, 1.004], [8.027, 4.801, 6.383], [9.614, 10.626, 1.473], [3.887, 7.527, 2.796], [7.643, 7.074, 7.658], [8.995, 0.417, 9.907], [5.64, 2.667, 6.541], [3.341, 1.343, 11.102], [6.742, 10.918, 2.598], [2.847, 9.839, 10.673], [3.341, 0.277, 8.82], [8.079, 3.119, 8.884], [7.462, 10.212, 6.206], [1.212, 7.23, 9.97], [7.28, 1.19, 7.846], [6.965, 4.608, 10.735], [1.208, 8.382, 3.577], [8.031, 2.088, 2.254], [3.659, 9.099, 7.751], [3.035, 4.805, 10.03], [0.88, 0.358, 10.296], [0.398, 3.052, 5.277], [3.428, 7.651, 5.329], [8.702, 3.005, 4.62], [1.375, 0.933, 4.073], [7.377, 9.432, 0.435], [9.755, 0.63, 7.093], [5.991, 4.845, 8.015], [10.341, 6.608, 2.011], [3.032, 6.321, 7.808], [2.666, 0.158, 6.296], [6.164, 6.415, 5.714], [0.654, 4.855, 8.649], [8.442, 8.553, 3.165], [4.472, 1.507, 4.45], [5.186, 2.697, 9.312], [5.159, 10.969, 6.88], [9.338, 3.729, 0.089], [1.202, 8.451, 6.787], [8.913, 7.912, 10.366], [6.025, 3.806, 4.173], [1.92, 6.247, 1.605], [4.475, 5.314, 1.5], [5.387, 2.531, 1.298], [1.956, 2.583, 8.297], [6.35, 0.698, 11.101], [1.759, 3.284, 2.827], [9.116, 0.403, 4.237], [3.702, 3.938, 5.413], [9.183, 5.491, 9.316], [10.562, 2.575, 8.538], [10.081, 9.327, 5.628], [3.563, 10.144, 3.935], [10.249, 6.77, 6.146], [10.553, 2.11, 2.899], [10.092, 8.404, 8.157], [6.664, 10.08, 8.897], [7.529, 6.826, 1.239], [6.257, 7.48, 10.158], [8.061, 5.697, 3.631], [0.811, 3.275, 10.781]], "Si": [[0.805, 2.516, 3.805], [9.044, 1.9, 3.528], [6.856, 5.79, 7.027], [2.477, 0.243, 10.252], [3.532, 6.613, 1.51], [0.792, 3.272, 9.161], [10.783, 8.21, 6.676], [3.624, 10.683, 7.428], [7.473, 7.807, 11.108], [6.67, 10.886, 7.486], [4.933, 2.958, 5.123], [8.367, 4.257, 10.067]]}}, "structure_relaxed_by_dft": {"cubic_cell_side_angstrom": 11.097, "positions_angstrom": {"Al": [[2.014, 5.893, 9.133], [2.913, 8.469, 3.918], [2.032, 8.28, 11.004], [7.455, 10.738, 10.27], [0.702, 7.39, 2.205], [8.117, 9.903, 2.075], [4.97, 1.861, 10.749], [9.032, 1.538, 8.426], [2.819, 7.745, 6.907], [8.671, 6.861, 2.532], [2.971, 0.513, 4.556], [9.116, 10.744, 5.794], [6.53, 1.276, 1.669], [6.417, 2.912, 8.062], [7.597, 4.352, 4.706], [8.977, 7.138, 8.711]], "Ca": [[6.624, 4.448, 1.751], [0.745, 1.393, 6.811], [5.079, 5.546, 10.058], [11.036, 10.224, 3.177], [10.474, 9.645, 10.418], [3.648, 3.87, 7.735], [8.179, 7.596, 5.352], [10.861, 5.391, 0.019], [4.396, 5.801, 4.423], [4.744, 9.009, 9.796], [10.3, 4.528, 6.707], [5.69, 10.537, 4.467], [2.765, 3.56, 0.921], [10.306, 1.735, 0.437]], "O": [[3.63, 7.472, 0.12], [0.76, 8.722, 1.025], [7.979, 4.77, 6.375], [9.591, 10.614, 1.457], [3.875, 7.507, 2.775], [7.6, 7.058, 7.634], [8.959, 0.423, 9.866], [5.647, 2.656, 6.493], [3.298, 1.348, 11.077], [6.713, 10.879, 2.577], [2.804, 9.814, 10.653], [3.388, 0.273, 8.81], [8.048, 3.099, 8.845], [7.455, 10.152, 6.162], [1.179, 7.206, 9.931], [7.26, 1.179, 7.804], [6.942, 4.625, 10.669], [1.2, 8.323, 3.59], [7.991, 2.084, 2.225], [3.667, 9.066, 7.734], [3.011, 4.779, 10.023], [0.856, 0.367, 10.194], [0.375, 3.06, 5.275], [3.428, 7.602, 5.315], [8.632, 2.964, 4.617], [1.353, 0.947, 4.07], [7.384, 9.394, 0.43], [9.721, 0.635, 7.045], [5.953, 4.821, 7.993], [10.292, 6.563, 2.007], [3.089, 6.307, 7.83], [2.655, 0.158, 6.28], [6.128, 6.381, 5.684], [0.689, 4.824, 8.6], [8.424, 8.528, 3.158], [4.453, 1.498, 4.419], [5.153, 2.675, 9.257], [5.156, 10.929, 6.831], [9.302, 3.739, 0.09], [1.219, 8.39, 6.799], [8.9, 7.818, 10.34], [5.98, 3.804, 4.135], [1.909, 6.221, 1.588], [4.469, 5.292, 1.49], [5.356, 2.534, 1.273], [1.967, 2.537, 8.286], [6.297, 0.674, 11.046], [1.766, 3.311, 2.842], [9.087, 0.383, 4.185], [3.668, 3.914, 5.406], [9.172, 5.45, 9.217], [10.524, 2.571, 8.509], [10.084, 9.297, 5.593], [3.54, 10.102, 3.918], [10.179, 6.749, 6.189], [10.509, 2.139, 2.882], [10.039, 8.434, 8.139], [6.659, 10.018, 8.852], [7.482, 6.798, 1.259], [6.223, 7.465, 10.127], [8.037, 5.672, 3.64], [0.807, 3.26, 10.758]], "Si": [[0.792, 2.534, 3.802], [9.003, 1.891, 3.501], [6.815, 5.77, 7.008], [2.454, 0.256, 10.202], [3.522, 6.586, 1.494], [0.804, 3.246, 9.137], [10.75, 8.195, 6.67], [3.632, 10.648, 7.402], [7.45, 7.765, 11.072], [6.664, 10.826, 7.444], [4.908, 2.945, 5.094], [8.342, 4.251, 10.007]]}}, "run_times": ["melt and quench on the learned potential PET-MAD-S 1.6 (with VASP's single points, to correct its pressure), 6 runs (96 to 104 atoms): 3,024 to 3,681 s each on 4 vCPUs (Intel Xeon).", "r²SCAN+rVV10 relaxation in VASP, 6 runs (96 to 104 atoms): 297 to 1,062 s each on 16 vCPUs (AMD EPYC, Intel Xeon).", "r²SCAN response to a field in VASP, 4 runs (96 to 104 atoms): 676 to 2,021 s each on 16 vCPUs (AMD EPYC, Intel Xeon).", "r²SCAN+rVV10 force constants in VASP, 4 runs (96 to 104 atoms): 304 to 639 s each on 16 vCPUs (AMD EPYC, Intel Xeon).", "r²SCAN+rVV10 elastic constants in VASP, 6 runs (96 to 104 atoms): 616 to 1,332 s each on 16 vCPUs (AMD EPYC, Intel Xeon).", "HSE06 levels in VASP, 4 runs (96 to 104 atoms): 137 to 198 s each on 16 vCPUs (AMD EPYC, Intel Xeon).", "r²SCAN optical spectrum in VASP, 4 runs (96 to 104 atoms): 603 to 1,067 s each on 16 vCPUs (AMD EPYC)."]}